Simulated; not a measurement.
{"formula": "CoP2O6", "space_group": "C2/c", "property": "effective masses", "method": {"name": "r²SCAN+U without spin–orbit coupling or phonons, as the bare bands' conductivity masses, averaged over each edge's carriers at 300 K", "program": "The DFT code and BoltzTraP2 26.3.1"}, "notes": ["A carrier's mass is the harmonic mean over directions.", "The distance to the next band is the least at one k-point, among the states within 0.1 eV of the edge.", "The moments are held in their order, which a real crystal may have lost at 300 K. Another order, even of nearly the same energy, can halve or double a heavy mass.", "Values are capped at 50 mₑ. A heavier mass is only rough, and the interpolation's noise can make it far too light.", "These masses can depend strongly on the U, and with the same U two codes differed by a quarter in one of our tests. Real carriers in such a crystal may hop as small polarons, which are left out.", "The remaining notes are on the crystal's structure and ground state.", "A crystal with this formula and space group has been made, but this one began from another, predicted structure, and needn't have the same arrangement of atoms.", "In our tests on oxides, the gap in r²SCAN with a U missed measured ones by 0.5 eV on average, and was about as often too wide as too narrow.", "r²SCAN+U can choose the wrong magnetic order, or give one to a crystal that really has none."], "caution": "Some of these results are doubtful; see the notes after them.", "values": {"electron_mass_mₑ": "over 50", "electron_masses_by_direction_mₑ": {"along c": 34, "along b": "over 50", "normal to the bc plane": "over 50"}, "electron_density_of_states_mass_mₑ": 21, "effective_density_of_conduction_states_at_300_K_per_cm3": 2.3e+21, "distance_to_the_next_conduction_band_of_its_spin_eV": 0.0, "hole_mass_mₑ": 17, "hole_masses_by_direction_mₑ": {"along b": 9.9, "at 5° from c": 15, "at 5° from the normal to the bc plane": "over 50"}, "hole_density_of_states_mass_mₑ": 10, "effective_density_of_valence_states_at_300_K_per_cm3": 8.5e+20, "distance_to_the_next_valence_band_of_its_spin_eV": 0.0}, "structure": {"cell": {"a": 9.793, "b": 8.872, "c": 4.994, "beta": 108.43}, "sites": [["Co", "4e", 0, 0.1127, 0.25], ["P", "8f", 0.2118, 0.4106, 0.2398], ["O", "8f", 0.15, 0.2571, 0.1921], ["O", "8f", 0.127, 0.0713, 0.6597], ["O", "8f", 0.1467, 0.4946, 0.4565]], "relaxed_in": "r²SCAN+U (U = 2.3 eV on Co)", "starting_structure": "a calculated one from the Alexandria database"}, "ground_state": {"method": "r²SCAN+U", "program": "dft", "energy_above_hull_meV_per_atom": 0, "magnetic_order": "antiferromagnetic"}, "notes_on_the_results": {"notes": ["Electrons: 34.4 mₑ along c, 340 along b and 980 normal to the bc plane, with a harmonic mean of 91. Their density-of-states mass, with all bands and valleys, is 20.5 mₑ. At the edge's own wavevector, the next band of its spin lies 0.13 eV higher. Among the states within 0.1 eV of the edge, that vertical distance falls to zero.", "Holes: 9.95 mₑ along b, 15.3 at 5° from c and 87 at 5° from the normal to the bc plane, with a harmonic mean of 16.9. Their density-of-states mass, with all bands and valleys, is 10.4 mₑ. At the edge's own wavevector, the next band of its spin lies 0.08 eV lower. Among the states within 0.1 eV of the edge, that vertical distance falls to zero.", "The magnetic cell is twice as large as the crystal's primitive cell. That folds the bands, so the next band can be the same one, brought from another wavevector.", "The interpolation failed our checks on a uniform k-mesh of 144 points, so these masses are from one of 360, with any finer points near the band edges.", "The remaining notes are on the crystal's structure and ground state.", "The crystal's relaxation moved far from the starting structure."], "on_the_method": {"known_error": "We have no test on magnets or on bands as narrow as its electrons' and holes', whose masses depend strongly on the functional and the U, and whose real carriers often hop as small polarons."}}, "run_times": {"this_property": ["r²SCAN+U single point with band energies, 9 runs (36 atoms, 112 k-points, spin-polarised): from 38 s (bands at 48 k-points) to 2.5 min (bands at 320 k-points) on 16 vCPUs (AMD EPYC), summing to 17 min.", "BoltzTraP2, band interpolation and Boltzmann transport, 2 runs (36 atoms, 12 bands): 6 s (145 irreducible k-points) and 7 s (557 irreducible k-points) on 4 vCPUs (AMD EPYC).", "Together these used 4.4 vCPU-hours."]}}